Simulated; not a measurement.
{"formula": "SrNiIrSi2", "space_group": "I-4m2", "property": "magnetic ground state among collinear orders", "method": {"name": "r²SCAN", "program": "dft", "known_error": "On metals of V to Ni other than oxides and halides in our tests, it told rightly whether a magnet has a net moment or is an antiferromagnet in 82 of 96, made strong magnets' net moments 14% too large on average, and gave moments to 13 of 22 that have no magnetic order. Its competing phases and elements may have used any of our builds. Put on one zero, their energies agreed within 0.13 meV per atom in nine of ten, but about one magnetic run in fifty ended in another state."}, "notes": ["The moments are spins alone, and a site's is that within a sphere whose radius is about 0.4 of its atom's shortest bond.", "The values with spin–orbit coupling rest on a further run, with no atom moved and the spins started along c. All the others leave it out.", "Plain r²SCAN's moments in the antiferromagnetic metals that we tested were about right where the measured ones are large, but 1 to 2 μB too high where those are about 2 μB or less. Plain r²SCAN also gives moments, small or large, to many metals that have no magnetic order."], "caution": "Some of these results are doubtful; see the notes after them.", "structure": {"cell": {"a": 4.053, "c": 10.56}, "sites": [["Sr", "2a", 0, 0, 0], ["Ni", "2c", 0, 0.5, 0.25], ["Ir", "2d", 0, 0.5, 0.75], ["Si", "4e", 0, 0, 0.3646]], "relaxed_in": "r²SCAN", "starting_structure": "a calculated one from the Alexandria database"}, "values": {"magnetic_order": "antiferromagnetic", "kind_of_order_is_decided_in_this_method": false, "net_moment_μB_per_formula_unit": 0.0, "site_moments_μB": {"Ni": [0.33, -0.33], "Ir": [0.11, -0.11]}, "with_spin_orbit": {"sizes_of_spin_moments_μB": {"Ni": 0.19}}, "without_it_on_the_same_k_points": {"sizes_of_spin_moments_μB": {"Ni": 0.19}}, "list_of_orders": [{"order": "parallel spins", "energy_meV_per_magnetic_atom": 0}, {"order": "the ground state's order (spins opposed in none of the Ni–Ni pairs at 4.06 Å and all at 5.98 Å)", "energy_meV_per_magnetic_atom": 1.0}, {"order": "spins opposed in all of the Ni–Ni pairs at 4.06 Å and half at 5.98 Å", "energy_meV_per_magnetic_atom": 6.0}, {"order": "no moments", "energy_meV_per_magnetic_atom": 10.0}]}, "ground_state": {"method": "r²SCAN", "program": "dft", "energy_above_hull_meV_per_atom": 42}, "notes_on_the_results": {"notes": ["By their coarse meshes of k-points, the list's energies can be several meV off.", "The magnetic order is undecided, since the lowest states are too close to rank with confidence. One of them has a net moment of 0.4 μB per formula unit, and the values are for another. Spins are parallel out to 5.73 Å, and opposed in all of the Ni–Ni pairs at 6.01 Å and in none at 8.11 Å. The spins form alternating (001) layers, 5.3 Å apart. DFT often gives a metal weak moments that the real one lacks, so this one's may not be real.", "This is the lowest state found from five collinear starts. The list's distances and energies, per Ni, are from rougher runs with fewer k-points, on the structure relaxed from parallel spins. With the two compared states relaxed and with the full k-points, this state lies 2.6 meV per Ni below parallel spins."]}}